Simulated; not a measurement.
{"formula": "Mg2VN3", "space_group": "Cmc2_1", "property": "point defect", "of": {"defect": "interstitial Mg"}, "method": {"name": "HSE06 supercell at one k-point, with the atoms held where r²SCAN left them after a search in PBEsol, and corrected for its size", "program": "VASP 6.6.1, with our DFT code for the band gap and the permittivities, and pydefect 0.10.1 for the correction"}, "notes": ["Charges from +2 to 0 were calculated, in a supercell of 72 atoms whose images lie 9.8 Å apart. There, at one mean-value k-point, away from Γ, VASP relaxed six defect structures with PBEsol, and then, with r²SCAN, the best at each charge that the defect held. A relaxation stops, often at its first step in the second functional, once it is predicted to gain under 4 meV more in the first or 8 meV in the second, and that gain is counted. One that runs out of steps may have up to 50 meV left. The size correction (after Kumagai and Oba) uses a static permittivity of 10.4 to 14.4 by axis.", "Only its likeliest places were calculated, so a lower one may have been missed.", "The remaining notes are on the crystal's structure and ground state.", "The gap in r²SCAN is typically 20 to 30% too narrow, by our tests."], "caution": "Some of these results are doubtful; see the notes after them.", "structure": {"cell": {"a": 9.849, "b": 5.788, "c": 5.05}, "sites": [["Mg", "8b", 0.1648, 0.1661, 0], ["V", "4a", 0, 0.3361, 0.4943], ["N", "4a", 0, 0.3641, 0.1296], ["N", "8b", 0.1484, 0.1839, 0.5824]], "relaxed_in": "r²SCAN", "starting_structure": "a calculated one from the Materials Project"}, "values": {"stable_charges": null, "transition_levels": null}, "ground_state": {"method": "r²SCAN", "program": "our DFT code", "energy_above_hull_meV_per_atom": 0, "magnetic_order": "none"}, "notes_on_the_results": {"notes": ["VASP then ran HSE06 on three of the defect's structures and on the perfect cell, with the atoms held. Those are the states that were stable in r²SCAN or might become so, and the hybrid hasn't tested any other charge. The valence-band top is the perfect cell's highest level, moved by r²SCAN's step from its k-point to the true top, and the gap of 3.1 eV is HSE06's by our DFT code.", "Its levels in HSE06 aren't settled, since not every run finished soundly.", "Counting from the valence-band top, the study from r²SCAN's energies, in the same gap, has (+2/+1) at 2.10 eV; (+1/0) not settled.", "These further numbers aren't settled. By HSE06's own states, at +2 and +1, (+2/+1) lies 1.10 eV below the conduction-band bottom."], "on_the_method": {"known_error": "This sort of defect wasn't checked systematically, but donors' levels deeper than 0.1 eV were 0.3 eV from measured ones on average, and anion vacancies' 0.5 eV."}}, "run_times": {"this_property": ["Our DFT code, r²SCAN single point (12 atoms, 72 k-points): 5 s on 4 vCPUs (Intel Xeon 6975P-C).", "Our DFT code, HSE06 single point with band energies (12 atoms, 64 k-points, bands at 4 k-points): 47 s on 16 vCPUs (Intel Xeon).", "Our DFT code, r²SCAN single point with band energies (12 atoms, 126 k-points, bands at 4 k-points): 15 s on 4 vCPUs (Intel Xeon).", "Our DFT code, r²SCAN DFPT Γ-point phonons, permittivity and Born charges with their ground state (12 atoms, 96 k-points, further k-points of its own for the field's response): 87 s on 4 vCPUs (Intel Xeon Platinum 8175M).", "pydefect, finite-size charge corrections, 8 runs: 2 s each on 4 vCPUs (AMD EPYC), summing to 16 s.", "Its runs, timed or not, include those on the perfect crystal, and the semilocal search for the defect's structures."]}}